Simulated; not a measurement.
{"step": "Al(C2H5)2(acac)* → Al(C2H5)(acac)* + C2H5*", "abbreviations": {"acac": "acetylacetonate, C5H7O2"}, "face": "θ-CuAl₂(001)", "about": "Part of a network of reactions for the thermal atomic layer deposition of CuAl2 on itself. The slab was cut from the crystal at rev-vdW-DF2's lattice (a = 6.044, c = 4.870 Å), and is 7.1 Å thick, with its lowest 55% of atoms held and Al outermost. In rev-vdW-DF2 it had the lowest surface energy of 29 endings of 9 low-index faces that aren't polar, each in its smallest cell, at chemical potentials midway between those of the film's equilibria with its two neighbouring solids. In rev-vdW-DF2's tests of this slab with Cl, CO and an adatom, a finer k-mesh than the energies' moved an energy of adsorption by up to 0.07 eV (5.8%), a wider cell (where the site was the same) by 0.02 eV (1.8%), and more held layers by 0.10 eV (8.0%), where the percentages are of those energies' mean size. The film is taken to be this form of the crystal, though it may grow in another, or be amorphous.", "method": "Plane-wave PAW DFT in our DFT code. rev-vdW-DF2 made the structures and vibrations, from starts that learned potentials proposed, and r²SCAN+rVV10, optB88-vdW and RPBE are single points on those structures. optB88-vdW is close kin to rev-vdW-DF2, so their agreement shows little, and RPBE has no dispersion, so it binds large fragments too weakly. A star marks what is adsorbed. Each fragment is alone in its cell on a clean face, where a film that grows is crowded and rough. Energies are electronic, with no zero-point energy unless they say so. The slab is Al80Cu30, with its lowest 60 atoms held, in a cell of 1.83 nm² by 25 Å, with a dipole correction. Its k-mesh is 2×2 shifted for structures and 3×3 for energies, which are extrapolated from a Gaussian smearing of 0.2 eV. Each energy had a search for lower electronic states. rev-vdW-DF2's also tested for a magnet, and the other methods have spin only where it found one. Wavenumbers are with the slab held still, so by the reduced mass the stretch of a bond to one of its atoms is too low, by up to about half where that atom is much the lighter. Reactants and products are each at their lowest found, and apart, from runs that aren't among those timed here. Free molecules and solids were relaxed in rev-vdW-DF2 too, in cells and meshes of their own, and each method has one cutoff for them and the slab. Atoms count as bonded within 1.22 times the sum of their covalent radii plus 0.1 Å, and hollows of different stacking aren't told apart.", "search": "The learned potential PET-MAD began 18 scans and 40 guesses with the bonds half made, and refined the lowest, which it also tried at 24 other places. Another learned potential climbed from 32 copies of the lowest tops. DFT tried 3 of the lowest paths, and a lower one may exist. Moves between sites and conformers are taken to be faster than the step. One calculator jumped between all these structures, which is the likely cause of any warning on its trajectory's energy.", "known_errors": ["Against 15 barriers of small molecules on Ru, Rh, Ir and NiAl, derived from measurements (three are those of functionals that match molecular beams, one of them RPBE), the mean absolute error was 0.41 eV (46% of the mean size) in rev-vdW-DF2, 0.50 (55%) in r²SCAN+rVV10, 0.35 (39%) in optB88-vdW and 0.16 (18%) in RPBE. On average rev-vdW-DF2 put the 7 from the gas 0.56 eV (77%) too low, the 5 splittings on the surface 0.29 eV (31%) too low and the 3 recombinations 0.28 eV (22%) too high. In rev-vdW-DF2, 29 differences between them of over 0.2 eV (0.87 on average) were 58% off, and 86% had the right sign. So rev-vdW-DF2 missed our pass mark (0.2 eV and 25%, with differences under 50% off and 85% right in sign). RPBE met it. Trends between faces are barely tested. No measured case had a halogen, a precursor or a large ligand, or was on Mo or a silicide.", "In all 26 whole reactions that were checked against tabulated enthalpies (of metal halides, carbonyls and RuO₄), all four methods put the way from the gaseous precursor to the film too far uphill, by a mean 1.6 to 1.9 eV a molecule (47% to 57% of the mean size). Their spread doesn't show this error, and how it's shared among the steps is unknown.", "A random 162 steps were searched again on PET-MAD alone, about three times as hard and from another seed. In rev-vdW-DF2 its top was over 0.1 eV lower (about 14% of a typical barrier) in 24, and that much higher in 11. Only 10 of the lower ones were converged saddles that lead to the products, and those were at most 0.5 eV lower.", "As a test of the program alone, VASP made r²SCAN+rVV10 single points on the same structures for 1099 steps of smaller fragments without spin. Its barriers differed from our DFT code's by a mean 0.004 eV (0.6% of their mean size), and by at most 0.03."], "outcome": "The top is a saddle that was converged on DFT's forces, with a negative curvature along its mode. DFT relaxations from its two sides gave the structures before and after it. Those could stop at 0.05 eV/Å, so either may be a shelf and no true minimum.", "top_above_the_reactants_eV": {"rev-vdW-DF2": 0.69, "r²SCAN+rVV10": 0.45, "optB88-vdW": 0.78, "RPBE": 0.77, "range": "0.33 eV, 49% of their mean size (0.33 eV without RPBE)"}, "top_above_the_free_molecule_eV": {"rev-vdW-DF2": -1.32, "r²SCAN+rVV10": -1.59, "optB88-vdW": -1.44, "RPBE": 0.59, "range": "2.18 eV, 177% of their mean size (0.27 eV without RPBE)", "signs": "differ, but only by RPBE's"}, "reaction_energy_eV": {"rev-vdW-DF2": -0.24, "r²SCAN+rVV10": -0.29, "optB88-vdW": -0.22, "RPBE": -0.41, "range": "0.19 eV, 66% of their mean size (0.07 eV without RPBE)", "signs": "agree"}, "rates": {"about": "By transition-state theory, at kT/h over the highest in free energy of the top and the two sides, with no tunnelling, diffusion or count of equivalent paths. Where two fragments meet, a constant is per site, and is to be multiplied by both coverages. The adsorbate's atoms vibrate harmonically on a rigid slab, with imaginary modes and those under 50 cm⁻¹ raised to that, which understates the entropy of what is loosely bound.", "°C": [200, 300, 400], "forward": {"rev-vdW-DF2_zero_point_change_to_the_top_eV": -0.02, "rev-vdW-DF2_prefactor_over_the_top_at_300_°C_per_s": "4.7e+12", "log10_rate_constant_per_s": {"rev-vdW-DF2": [5.5, 6.8, 7.7], "r²SCAN+rVV10": [8.0, 8.9, 9.5], "optB88-vdW": [4.6, 6.0, 7.0], "RPBE": [4.6, 6.0, 7.1], "range": [3.4, 2.9, 2.5], "range_without_RPBE": [3.4, 2.9, 2.5]}}, "backward": {"rev-vdW-DF2_zero_point_change_to_the_top_eV": -0.01, "rev-vdW-DF2_prefactor_over_the_top_at_300_°C_per_s": "1.5e+12", "log10_rate_constant_per_s": {"rev-vdW-DF2": [2.4, 4.1, 5.3], "r²SCAN+rVV10": [4.4, 5.8, 6.7], "optB88-vdW": [1.6, 3.5, 4.8], "RPBE": [-0.3, 1.9, 3.4], "range": [4.7, 3.9, 3.3], "range_without_RPBE": [2.8, 2.3, 1.9]}}, "from_the_gas": {"about": "Of an ideal gas that is trapped at every collision, and then either leaves or takes this step, on 15 sites a nm².", "collisions_per_site_and_s_at_10_Pa": [5900.0, 5400.0, 5000.0], "log10_chance_per_collision": {"rev-vdW-DF2": [0.0, 0.0, 0.0], "r²SCAN+rVV10": [0.0, 0.0, 0.0], "optB88-vdW": [0.0, 0.0, 0.0], "RPBE": [-14.1, -13.0, -12.1], "range": [14.1, 13.0, 12.1], "range_without_RPBE": [0.0, 0.0, 0.0]}}}, "in_rev-vdW-DF2": {"apart": {"Al(C2H5)2(acac)*": "O to 1 Al (×2); C to 1 Al", "Al(C2H5)(acac)*": "Al to 3 Al; O to 1 Al (×2); C to 1 Al", "C2H5*": "C to 1 Al"}, "along_the_path": {"before": {"eV_against_the_top_on_the_structures_mesh": -0.46, "parting_Al1–C9_Å": 2.0, "bonded": "C to 1 Al (×2); O to 1 Al"}, "top": {"eV_against_the_top_on_the_structures_mesh": 0.0, "parting_Al1–C9_Å": 2.26, "bonded": "Al to 2 Al; C to 1 Al (×3); O to 1 Al"}, "after": {"eV_against_the_top_on_the_structures_mesh": -0.13, "parting_Al1–C9_Å": 3.09, "bonded": "Al to 3 Al; C to 1 Al (×3); O to 1 Al"}}, "at_the_top": {"bonds_to_the_slab_Å": {"Al1–Al(s)": [2.9, 3.04], "C9–Al(s)": [2.2], "C22–Al(s)": [2.3], "C24–Al(s)": [2.13], "O29–Al(s)": [1.81]}, "own_bonds_Å": {"Al1–C2": 1.97, "C2–C5": 1.54, "Al1–C9": 2.26, "C9–C12": 1.54, "C16–C20": 1.5, "Al1–O21": 1.81, "C20–O21": 1.31, "C20–C22": 1.4, "C22–C24": 1.51, "C24–C25": 1.52, "Al1–O29": 1.86, "C24–O29": 1.5}, "bader_charge_e": -1.78, "bader_charges_e": {"Al1": 2.32, "C2": -0.65, "C5": 0.03, "C9": -0.86, "C12": 0.03, "C16": 0.01, "C20": 0.68, "O21": -1.32, "C22": -0.37, "C24": -0.16, "C25": 0.02, "O29": -1.46}, "work_function_eV": {"clean": 4.06, "with_it": 3.67}, "largest_move_of_a_slab_atom_Å": 0.48, "wavenumbers_cm-1": "47i 39 57 74 81 95 96 113 115 134 142 152 179 191 208 222 235 242 259 273 290 309 336 356 408 433 462 496 548 578 604 621 629 719 741 800 890 902 918 935 945 970 985 989 991 997 1008 1066 1117 1155 1172 1181 1186 1215 1342 1346 1357 1360 1377 1393 1400 1404 1409 1416 1418 1425 1433 1436 1451 1481 2849 2885 2892 2900 2903 2923 2932 2935 2956 2961 2966 2980 2991 2991 2995 3017 3046", "structure_Å": "Al1 0.00 0.00 2.62; C2 1.22 -0.91 3.88; H3 0.69 -0.98 4.85; H4 2.07 -0.22 4.06; C5 1.76 -2.29 3.50; H6 0.96 -3.01 3.27; H7 2.37 -2.74 4.30; H8 2.40 -2.24 2.60; C9 -1.77 -1.40 2.54; H10 -1.90 -2.42 2.12; H11 -1.06 -1.66 3.35; C12 -3.09 -0.92 3.17; H13 -3.27 0.15 3.02; H14 -3.11 -1.10 4.26; H15 -3.95 -1.46 2.74; C16 -2.27 3.30 3.64; H17 -2.26 4.37 3.40; H18 -2.25 3.16 4.73; H19 -3.21 2.85 3.27; C20 -1.10 2.57 3.05; O21 -1.04 1.30 3.34; C22 -0.19 3.23 2.20; H23 -0.22 4.32 2.27; C24 1.16 2.67 1.83; C25 2.18 2.87 2.95; H26 1.84 2.42 3.89; H27 3.16 2.43 2.68; H28 2.33 3.95 3.12; O29 1.02 1.19 1.62; Al(s) 0.96 0.80 -0.14; Al(s) -1.42 -1.17 0.38; Al(s) -1.33 3.25 0.20; Al(s) 1.82 3.60 0.03"}}, "notes": ["Whatever has over nine atoms other than H is in a wider cell than the rest. Each energy is taken against its own cell's clean slab.", "No barrier was sought between the gas and its adsorbed state."], "run_times": ["a search for a fragment's poses with the learned potential PET-MAD (139 atoms): 1,587 s on 16 vCPUs (AMD EPYC).", "a search for a step's saddles with the learned potential PET-MAD (139 atoms): 2,833 s on 16 vCPUs (AMD EPYC).", "rev-vdW-DF2 search for a saddle and its ends in our DFT code, with the learned potential PET-MAD choosing the steps, 2 runs (139 atoms): 861 to 1,629 s each on 16 vCPUs (AMD EPYC).", "rev-vdW-DF2 relaxation of a slab in our DFT code (110 atoms): 31 s on 16 vCPUs (AMD EPYC).", "rev-vdW-DF2 single point on a slab in our DFT code, with a search for lower electronic states, 3 runs (110 to 139 atoms): 31 to 275 s each on 16 vCPUs (AMD EPYC).", "r²SCAN+rVV10 single point on a slab in our DFT code, with a search for lower electronic states, 2 runs (110 to 139 atoms): 165 to 313 s each on 16 vCPUs (AMD EPYC).", "optB88-vdW single point on a slab in our DFT code, with a search for lower electronic states, 2 runs (110 to 139 atoms): 66 to 143 s each on 16 vCPUs (AMD EPYC).", "RPBE single point on a slab in our DFT code, with a search for lower electronic states, 2 runs (110 to 139 atoms): 41 to 98 s each on 16 vCPUs (AMD EPYC).", "searches for saddles and their ends with a learned potential, and not DFT (139 atoms): 43 s on one shared H100.", "rev-vdW-DF2 force constants of an adsorbate by finite differences in our DFT code, 5 runs (139 atoms): 767 to 1,637 s each on 16 vCPUs (AMD EPYC)."]}